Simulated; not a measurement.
{"formula": "AgTaS3", "space_group": "Cmcm", "property": "surface energy and work function", "of": {"face": "(0 1 1)", "termination": "half a plane of S, with S at 0.75 Å beneath it as cut"}, "method": {"name": "r²SCAN on a slab", "program": "dft", "known_error": "In our r²SCAN tests, work functions were 0.2 eV too low on average and up to 0.7 (37 faces of 16 crystals), and five elements' mean surface energies within 21% of measurement; compounds' are untested."}, "notes": ["The surface stress is rough: in our test on one face of a metal, it went from 0.8 to 1.9 N/m with the mesh and the thickness.", "The cut leaves half of one plane on each side, and a face that ends in a whole plane can have very different values.", "The cut breaks 11.0 Ag–S (2.44 to 3.03 Å) and 7.3 Ta–S (2.65 Å) bonds per nm², for the two new faces together.", "The slab is bare and stoichiometric. A learned potential (PET-OMat) chose its cut and starting positions, from which r²SCAN relaxed it. A reconstruction may have been missed, and no other thickness was tried.", "The values leave out spin–orbit coupling.", "The remaining notes are on the crystal's structure and ground state.", "A real form can lie above another if it is made at high pressure or temperature. DFT can also misrank two forms, as r²SCAN puts rutile above anatase, and hcp Co above bcc.", "r²SCAN puts Cu's and Ag's filled d levels too high, so such a compound's gap is typically 0.6 to 1.1 eV too narrow, and can close."], "caution": "Some of these results are doubtful; see the notes after them.", "values": {"surface_energy_J_per_m2": 0.3, "work_function_eV": null, "tensile_surface_stress_averaged_over_directions_N_per_m": 1.6, "outer_atoms_move_out_from_slab_middle_A": {"S": -0.1}}, "structure": {"cell": {"a": 3.387, "b": 14.137, "c": 7.781}, "sites": [["Ag", "4a", 0, 0, 0], ["Ta", "4c", 0, 0.2627, 0.25], ["S", "4c", 0, 0.8962, 0.25], ["S", "8f", 0, 0.3266, 0.5707]], "relaxed_in": "r²SCAN", "starting_structure": "a calculated one from the Materials Project", "slab": {"atoms": 40, "thickness_A": 13.6, "surface_cell": {"a": 3.39, "b": 16.14, "gamma": 90.0}}}, "ground_state": {"method": "r²SCAN", "program": "dft", "energy_above_hull_meV_per_atom": 11, "magnetic_order": "none"}, "notes_on_the_results": {"notes": ["The crystal has next to no gap, but the slab has one of 0.59 eV, and its Fermi level is taken at the middle of that. So its levels are unreliable, and aren't given as values.", "Relaxing moves Ag atoms by up to 1.2 Å, so the values are of a face that has rearranged, and may no longer end as it was cut.", "The atoms of so soft a crystal can stay where the learned potential left them, with forces under the limit, so the outer atoms' moves are unsure.", "The remaining notes are on the crystal's structure and ground state.", "The crystal's relaxation began in space group Cmc2_1 with 10 atoms in the primitive cell, and ended within 0.03 Å of the higher symmetry of space group Cmcm.", "The crystal lies 11 meV per atom above another structure of this formula, one from our own calculations in space group P-1."]}, "run_times": {"this_property": ["The learned potential PET-OMat, first guess at the structure, which DFT may not use (10 atoms): 10 s on 4 vCPUs (AMD EPYC).", "The learned potential PET-OMat, screening and relaxations of candidate slabs, 3 runs (at most 112 atoms): from 78 s (1 face) to 6.9 min (14 faces) on 16 vCPUs (Intel Xeon), summing to 10 min.", "r²SCAN relaxation in a fixed cell, 3 runs (cell with vacuum): from 94 s (40 atoms, 33 k-points, 6 steps) to 3.1 min (60 atoms, 24 k-points, 8 steps) on 16 vCPUs (AMD EPYC), summing to 6.2 min.", "r²SCAN single point, 6 runs: from 42 s (20 atoms, 576 k-points) to 2.6 min (60 atoms, 48 k-points, cell with vacuum) on 16 vCPUs (AMD EPYC), summing to 8.1 min.", "r²SCAN single point with band energies, 3 runs (cell with vacuum): from 1.8 min (40 atoms, 64 k-points, bands at 20 k-points) to 3.4 min (60 atoms, 48 k-points, bands at 17 k-points) on 16 vCPUs (AMD EPYC), summing to 7.2 min.", "Together these used 8.5 vCPU-hours.", "These runs were for 3 cuts of its faces together."]}}